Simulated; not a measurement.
{"formula": "Ti2MnAl", "space_group": "P4/mmm", "property": "relaxed structure and formation energy", "method": {"name": "r²SCAN", "program": "dft", "known_error": "On alloys and other crystals with few anions or none in our tests, it missed measured formation enthalpies by 0.05 eV per atom and volumes by 1.5% on average. Its competing phases and elements may have used one too. Put on one zero, their energies agreed within 0.13 meV per atom in nine of ten, but about one magnetic run in fifty ended in another state."}, "notes": ["A learned potential took the relaxation's first steps, and DFT finished it. No distortion of lower symmetry was looked for, except any that an order of spins or orbitals brings, so the crystal may be unstable against one.", "The hull is built from a list of measured and predicted phases of these elements, in the same method. Most of those were relaxed by a learned potential and then loosely by DFT, which in a few left the potential's cell as it was.", "In our tests the cohesive energies of 22 transition metals missed by 0.4 eV per atom on average, and a compound carries its elements' errors in proportion.", "The states at the Fermi level are averaged over about 0.1 eV.", "The formation energy is relative to ω-Ti (lower in r²SCAN than its usual form), antiferromagnetic δ-Mn (lower in r²SCAN than its usual form) and fcc Al."], "structure": {"cell": {"a": 3.06, "c": 6.18}, "sites": [["Ti", "2g", 0, 0, 0.2245], ["Mn", "1c", 0.5, 0.5, 0], ["Al", "1d", 0.5, 0.5, 0.5]], "relaxed_in": "r²SCAN", "before_relaxation": {"source": "a calculated one from the Open Quantum Materials Database", "space_group": "P4/mmm", "cell": {"a": 3.054, "c": 6.217}, "sites": [["Ti", "2g", 0, 0, 0.2234], ["Mn", "1c", 0.5, 0.5, 0], ["Al", "1d", 0.5, 0.5, 0.5]]}}, "values": {"formation_energy_eV_per_atom": -0.318, "energy_above_hull_meV_per_atom": 51, "cohesive_energy_eV_per_atom": 4.36, "band_gap_eV": 0.0, "states_at_fermi_level_per_eV_per_atom": 0.32, "unenhanced_sommerfeld_coefficient_mJ_per_K2_per_mol_of_atoms": 0.74, "density_g_per_cm3": 5.1, "volume_Å3_per_atom": 14.47, "magnetic_order": "none", "dimensions_of_bonding": 3, "is_polar": false, "nearest_neighbours_Å": {"Ti–Mn": 2.57, "Ti–Al": 2.75}, "neighbours": {"Ti": "4 Mn at 2.57 Å, 4 Al at 2.75 Å and 6 Ti (1 at 2.77, 4 at 3.06 and 1 at 3.41 Å)", "Mn": "8 Ti at 2.57 Å, 4 Mn at 3.06 Å and 2 Al at 3.09 Å", "Al": "8 Ti at 2.75 Å, 4 Al at 3.06 Å and 2 Mn at 3.09 Å"}, "lowest_mixture_of_other_formulas": [{"formula": "Ti3Al", "space_group": "P6_3/mmc", "share_of_atoms": 0.5, "formation_energy_eV_per_atom": -0.296, "structure_is_from": "the Materials Project"}, {"formula": "Mn2TiAl", "space_group": "Fm-3m", "share_of_atoms": 0.5, "formation_energy_eV_per_atom": -0.299, "structure_is_from": "the Materials Project"}], "energy_above_that_mixture_meV_per_atom": -20}, "notes_on_the_results": {"notes": ["The crystal lies 51 meV per atom above another structure of this formula, one from the Materials Project in space group F-43m. That structure has a formation energy of −0.368 eV per atom and 15.7 Å³ per atom, and is listed with 4 atoms in its primitive cell. On its own mesh of k-points, that structure's gap is 0.1 eV in r²SCAN (a full calculation may find another magnetic order, and a gap that differs by about 1 eV).", "The relaxed crystal is itself among the listed phases, one from OQMD.", "No lower state came from starting with parallel or opposed spins."]}, "run_times": {"relaxation_and_ground_state": ["The learned potential PET-OMat, first guess at the structure, which DFT may not use (4 atoms): 7 s on 4 vCPUs (AMD EPYC).", "r²SCAN single point, 13 runs: from 5 s (4 atoms, 810 k-points, light settings) to 20 s (8 atoms, 392 k-points, spin-polarised, light settings) on 4 vCPUs, summing to 2.3 min.", "r²SCAN single point (16 atoms, 256 k-points, spin-polarised, light settings): 17 s on 16 vCPUs (AMD EPYC).", "r²SCAN relaxation, 3 runs (4 atoms): from 10 s (648 k-points, 5 steps) to 35 s (512 k-points, spin-polarised, 11 steps) on 4 vCPUs, summing to 80 s.", "r²SCAN relaxation (4 atoms, 3,584 k-points, 5 steps): 12 s on 16 vCPUs (AMD EPYC).", "r²SCAN single point, 5 runs (spin-polarised, light settings): from 10 s (4 atoms, 800 k-points) to 6.1 min (8 atoms, 360 k-points) on 4 vCPUs (AMD EPYC), summing to 8.8 min.", "r²SCAN single point with band energies (4 atoms, 810 k-points, bands at 325 k-points): 13 s on 4 vCPUs (AMD EPYC).", "Together these used 59 vCPU-minutes."]}}